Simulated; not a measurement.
{"formula": "Zr3Rh2Pd", "space_group": "Cmmm", "property": "relaxed structure and formation energy", "method": {"name": "r²SCAN", "program": "dft", "known_error": "On alloys and other crystals with few anions or none in our tests, it missed measured formation enthalpies by 0.05 eV per atom and volumes by 1.5% on average. Its competing phases and elements may have used any of our builds. Put on one zero, their energies agreed within 0.13 meV per atom in nine of ten, but about one magnetic run in fifty ended in another state."}, "notes": ["A learned potential took the relaxation's first steps, and DFT finished it. No distortion of lower symmetry was looked for, except any that an order of spins or orbitals brings, so the crystal may be unstable against one.", "The hull is built from a list of measured and predicted phases of these elements, in the same method. Most of those were relaxed by a learned potential and then loosely by DFT, which in a few left the potential's cell as it was.", "In our tests the cohesive energies of 22 transition metals missed by 0.4 eV per atom on average, and a compound carries its elements' errors in proportion.", "The states at the Fermi level are averaged over about 0.1 eV.", "A label such as Zr1 counts that element's sites, in the structure's order.", "The formation energy is relative to ω-Zr (lower in r²SCAN than its usual form), fcc Rh and fcc Pd (ferromagnetic in r²SCAN, unlike the real metal; the moments lower that metal by about 10 meV per Pd atom).", "Our list of phases has no other structure of this formula, so none was compared."], "values": {"formation_energy_eV_per_atom": -0.722, "energy_above_hull_meV_per_atom": 86, "cohesive_energy_eV_per_atom": 6.06, "band_gap_eV": 0.0, "states_at_fermi_level_per_eV_per_atom": 0.96, "unenhanced_sommerfeld_coefficient_mJ_per_K2_per_mol_of_atoms": 2.26, "density_g_per_cm3": 9.03, "volume_Å3_per_atom": 17.95, "magnetic_order": "none", "dimensions_of_bonding": 3, "is_polar": false, "nearest_neighbours_Å": {"Zr–Rh": 2.8, "Zr–Pd": 2.86}, "neighbours": {"Zr1": "4 Rh at 2.80 Å, 4 Pd at 2.86 Å and 6 Zr (2 at 3.20 and 4 at 3.39 Å)", "Zr2": "6 Rh at 2.86 Å, 2 Pd at 2.91 Å and 6 Zr (2 at 3.20, 2 at 3.26 and 2 at 3.39 Å)", "Rh": "8 Zr (2 at 2.80 and 6 at 2.86 Å), 2 Rh at 3.20 Å and 2 Pd at 3.30 Å", "Pd": "8 Zr (4 at 2.86 and 4 at 2.91 Å), 2 Pd at 3.20 Å and 4 Rh at 3.30 Å"}, "lowest_mixture_of_other_formulas": [{"formula": "Zr2RhPd", "space_group": "Pmc2_1", "share_of_atoms": 0.667, "formation_energy_eV_per_atom": -0.777, "structure_is_by_analogy": true}, {"formula": "ZrRh", "space_group": "Pnma", "share_of_atoms": 0.333, "formation_energy_eV_per_atom": -0.871, "structure_is_from": "the Materials Project"}], "energy_above_that_mixture_meV_per_atom": 86}, "structure": {"cell": {"a": 4.741, "b": 14.196, "c": 3.2}, "sites": [["Zr", "2a", 0, 0, 0], ["Zr", "4i", 0, 0.3288, 0], ["Rh", "4j", 0, 0.1621, 0.5], ["Pd", "2c", 0.5, 0, 0.5]], "relaxed_in": "r²SCAN", "before_relaxation": {"source": "a calculated one from the Alexandria database", "space_group": "Cmmm", "cell": {"a": 4.741, "b": 14.168, "c": 3.264}, "sites": [["Zr", "2a", 0, 0, 0], ["Zr", "4i", 0, 0.3294, 0], ["Rh", "4j", 0, 0.1643, 0.5], ["Pd", "2c", 0.5, 0, 0.5]]}}, "notes_on_the_results": {"notes": ["No lower state came from starting with parallel or opposed spins."]}, "run_times": {"relaxation_and_ground_state": ["The learned potential PET-MAD, first guess at the structure, which DFT may not use (6 atoms): 16 s on 4 vCPUs (AMD EPYC).", "r²SCAN single point, 11 runs: from 6 s (6 atoms, 288 k-points, light settings) to 22 s (6 atoms, 96 k-points, spin-polarised) on 4 vCPUs, summing to 2.6 min.", "r²SCAN single point (12 atoms, 144 k-points, spin-polarised, light settings): 15 s on 16 vCPUs (Intel Xeon).", "r²SCAN relaxation (6 atoms, 336 k-points, 9 steps): 35 s on 4 vCPUs (Intel Xeon).", "r²SCAN single point with band energies (6 atoms, 384 k-points, bands at 318 k-points): 17 s on 16 vCPUs (Intel Xeon).", "Together these used 22 vCPU-minutes."]}}